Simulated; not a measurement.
{"formula": "Tl4AgNp3O12", "space_group": "Im-3m", "property": "altermagnetism and spin splitting", "method": {"name": "r²SCAN+U (U = 1 eV on Np)", "program": "dft", "known_error": "Its classing of a given order agreed with a second analysis for all 137 antiferromagnets in our tests, so it is as sure as the calculated order and structure."}, "notes": ["These values belong to the calculated collinear order, which may well not be the real one, and another order would have others.", "In the calculated order, spins are opposed in all of the Np–Np pairs at 4.31 Å and in none at 6.09 Å. The real crystal's pattern can be another.", "The values leave out spin–orbit coupling.", "The remaining notes are on the crystal's structure and ground state.", "The moments on neptunium are the spins alone, without the orbital moment, which opposes the spin and is usually as large or larger. The real moments on neptunium, and their order, may be quite different, or they may vanish.", "r²SCAN+U can choose the wrong magnetic order, or give one to a crystal that really has none."], "caution": "The crystal's structure or ground state is in some doubt; see the notes after the results.", "structure": {"cell": {"a": 8.611}, "sites": [["Tl", "8c", 0.25, 0.25, 0.25], ["Ag", "2a", 0, 0, 0], ["Np", "6b", 0, 0.5, 0.5], ["O", "12d", 0.25, 0, 0.5], ["O", "12e", 0.2782, 0, 0]], "relaxed_in": "r²SCAN+U (U = 1 eV on Np)", "starting_structure": "a calculated one from the Alexandria database"}, "values": {"is_altermagnet": false, "largest_spin_moment_within_a_sphere_μB": 1.04}, "ground_state": {"method": "r²SCAN+U", "program": "dft", "energy_above_hull_meV_per_atom": 48, "magnetic_order": "antiferromagnetic"}, "notes_on_the_results": {"notes": ["It isn't an altermagnet, since a translation takes one spin's atoms to the other's, which makes the two spins' bands the same at every k-point. None of the orders that were searched is one.", "The remaining notes are on the crystal's structure and ground state.", "The ground state's Fermi level lies about 0.2 eV below a gap of about 1.7 eV, with 2 holes between them for every 40 atoms. A functional without exact exchange, or a high symmetry, can spread out a carrier that the real crystal traps.", "The crystal comes out as a metal with its U, which suits insulators: a U favours moments, and an order of charges or orbitals that would open a gap can be missed."]}}